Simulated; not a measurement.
{"formula": "SrLa3Ag4", "space_group": "P4/mmm", "property": "relaxed structure and formation energy", "method": {"name": "r²SCAN", "program": "dft", "known_error": "On alloys and other crystals with few anions or none in our tests, it missed measured formation enthalpies by 0.05 eV per atom and volumes by 1.5% on average. Its competing phases and elements may have used any of our builds. Put on one zero, their energies agreed within 0.13 meV per atom in nine of ten, but about one magnetic run in fifty ended in another state."}, "notes": ["A learned potential took the relaxation's first steps, and DFT finished it. No distortion of lower symmetry was looked for, except any that an order of spins or orbitals brings, so the crystal may be unstable against one.", "The hull is built from a list of measured and predicted phases of these elements, in the same method. Most of those were relaxed by a learned potential and then loosely by DFT, which in a few left the potential's cell as it was.", "In our tests the cohesive energies of 22 transition metals missed by 0.4 eV per atom on average, and a compound carries its elements' errors in proportion.", "The states at the Fermi level are averaged over about 0.1 eV.", "A label such as La1 counts that element's sites, in the structure's order.", "The formation energy is relative to fcc Sr (ferromagnetic in r²SCAN, unlike the real metal; the moments lower that metal by about 8 meV per Sr atom), double hcp La and fcc Ag.", "Our list of phases has no other structure of this formula, so none was compared."], "values": {"formation_energy_eV_per_atom": -0.254, "energy_above_hull_meV_per_atom": 20, "cohesive_energy_eV_per_atom": 3.39, "band_gap_eV": 0.0, "states_at_fermi_level_per_eV_per_atom": 0.77, "unenhanced_sommerfeld_coefficient_mJ_per_K2_per_mol_of_atoms": 1.82, "density_g_per_cm3": 6.92, "volume_Å3_per_atom": 28.09, "magnetic_order": "none", "dimensions_of_bonding": 3, "is_polar": false, "nearest_neighbours_Å": {"La–Ag": 3.27, "Sr–Ag": 3.36}, "neighbours": {"Sr": "8 Ag at 3.36 Å and 6 La (2 at 3.82 and 4 at 3.83 Å)", "La1": "8 Ag at 3.27 Å, 2 Sr at 3.82 Å and 4 La at 3.83 Å", "La2": "8 Ag at 3.36 Å, 2 La at 3.82 Å and 4 Sr at 3.83 Å", "La3": "8 Ag at 3.27 Å and 6 La (2 at 3.82 and 4 at 3.83 Å)", "Ag": "6 La (4 at 3.27 and 2 at 3.36 Å), 2 Sr at 3.36 Å and 1 Ag at 3.67 Å"}, "lowest_mixture_of_other_formulas": [{"formula": "LaAg", "space_group": "Pnma", "share_of_atoms": 0.75, "formation_energy_eV_per_atom": -0.268, "structure_is_by_analogy": true}, {"formula": "SrAg", "space_group": "Pnma", "share_of_atoms": 0.25, "formation_energy_eV_per_atom": -0.29, "structure_is_from": "the Materials Project"}], "energy_above_that_mixture_meV_per_atom": 20}, "structure": {"cell": {"a": 5.422, "c": 7.644}, "sites": [["Sr", "1a", 0, 0, 0], ["La", "1b", 0, 0, 0.5], ["La", "1c", 0.5, 0.5, 0], ["La", "1d", 0.5, 0.5, 0.5], ["Ag", "4i", 0, 0.5, 0.26]], "relaxed_in": "r²SCAN", "before_relaxation": {"source": "a calculated one from the Alexandria database", "space_group": "P4/mmm", "cell": {"a": 5.456, "c": 7.645}, "sites": [["Sr", "1a", 0, 0, 0], ["La", "1b", 0, 0, 0.5], ["La", "1c", 0.5, 0.5, 0], ["La", "1d", 0.5, 0.5, 0.5], ["Ag", "4i", 0, 0.5, 0.2592]]}}, "notes_on_the_results": {"notes": ["The relaxed crystal is itself among the listed phases, one from Alexandria.", "No lower state came from starting with parallel or opposed spins."]}, "run_times": {"relaxation_and_ground_state": ["The learned potential PET-MAD, first guess at the structure, which DFT may not use (8 atoms): 19 s on 4 vCPUs (AMD EPYC).", "r²SCAN single point, 9 runs (8 atoms): from 6 s (150 k-points, light settings) to 11 s (150 k-points, spin-polarised, light settings) on 4 vCPUs (AMD EPYC), summing to 80 s.", "r²SCAN single point, 4 runs (16 atoms, spin-polarised, light settings): from 13 s (96 k-points) to 21 s (100 k-points) on 16 vCPUs (AMD EPYC), summing to 63 s.", "r²SCAN relaxation, 2 runs (8 atoms, 4 steps): 7 s (245 k-points) and 15 s (392 k-points) on 16 vCPUs (AMD EPYC).", "r²SCAN single point with band energies (8 atoms, 192 k-points, bands at 100 k-points): 16 s on 4 vCPUs (AMD EPYC).", "Together these used 30 vCPU-minutes."]}}